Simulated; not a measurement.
{"formula": "TiRu7O16", "space_group": "Immm", "property": "Mössbauer parameters", "of": {"nucleus": "99Ru"}, "method": {"name": "r²SCAN", "program": "dft", "known_error": "In our tests its isomer shifts missed 11 measured ones by 0.06 mm/s on average, of a range of 1.9."}, "notes": ["The parameters are for atoms at rest. Velocities are for the γ ray of 89.4 keV. The coupling is eQVzz, for the excited level's tabulated quadrupole moment Q of +231 mb (Stone, IAEA, INDC(NDS)-0833, 2021). A site's number counts its element's sites in the structure's order.", "The hyperfine field rests on the calculated magnetic order, leaves out its orbital and dipolar parts, which can be as large, and isn't given as a value. In our tests on two oxides, with parallel spins, it was 0.9 and 2.9 times the measured one.", "The isomer shift is against Ru metal, from the density at the nucleus by a straight line that is fitted to the measured shifts of 11 sites. Four of those are complex ions, which we calculated in salts of our own choice. We haven't compared this nucleus's calculated couplings with measured ones.", "The gradients are those of the magnetic state, whose order, uneven filling of the orbitals or slight distortion can give a site a gradient or an asymmetry that the structure's symmetry forbids.", "The gradient at Ru depends on how its open d shell is filled, which spin–orbit coupling, left out here, can change. In our tests on four salts of Fe with nearly degenerate d orbitals, the splittings were mostly 1.6 to 3 times too large.", "Where the asymmetry is near 1, the signs and Vzz's axis say little.", "The remaining notes are on the crystal's structure and ground state.", "Without a U, r²SCAN can turn an insulating oxide or halide with moments into a metal.", "r²SCAN can give a metal moments that are too large, or that the real one lacks, and can choose the wrong order."], "caution": "The crystal's structure or ground state is in some doubt; see the notes after the results.", "structure": {"cell": {"a": 6.401, "b": 6.406, "c": 12.325}, "sites": [["Ti", "2a", 0, 0, 0], ["Ru", "2c", 0.5, 0.5, 0], ["Ru", "4i", 0, 0, 0.2483], ["Ru", "4j", 0.5, 0, 0.126], ["Ru", "4j", 0.5, 0, 0.3744], ["O", "4e", 0.3061, 0, 0], ["O", "4f", 0.1958, 0.5, 0], ["O", "8l", 0, 0.1962, 0.374], ["O", "8l", 0, 0.1973, 0.1222], ["O", "8m", 0.3018, 0, 0.2499]], "relaxed_in": "r²SCAN", "starting_structure": "an ordered model of a disordered alloy, made by putting other elements into a structure from the Materials Project or the Crystallography Open Database and relaxing it with the learned potential PET-OMat"}, "values": {"sites": {"Ru1": {"isomer_shift_mm_per_s": -0.27, "quadrupole_coupling_mm_per_s": 0.93, "Vzz_1e21_V_per_m2": 12.0, "asymmetry": 0.48, "Vzz_axis": "along a (towards a neighbouring O)", "contact_hyperfine_field_T": null}, "Ru2": {"isomer_shift_mm_per_s": -0.26, "quadrupole_coupling_mm_per_s": 0.69, "Vzz_1e21_V_per_m2": 8.91, "asymmetry": 0.28, "Vzz_axis": "along a (towards a neighbouring O)", "contact_hyperfine_field_T": null}, "Ru3": {"isomer_shift_mm_per_s": -0.22, "quadrupole_coupling_mm_per_s": 0.64, "Vzz_1e21_V_per_m2": 8.33, "asymmetry": 0.87, "Vzz_axis": "along b (towards a neighbouring O)", "contact_hyperfine_field_T": null}, "Ru4": {"isomer_shift_mm_per_s": -0.24, "quadrupole_coupling_mm_per_s": 0.76, "Vzz_1e21_V_per_m2": 9.83, "asymmetry": 0.54, "Vzz_axis": "along b (towards a neighbouring O)", "contact_hyperfine_field_T": null}}, "mean_isomer_shift_mm_per_s": -0.24}, "ground_state": {"method": "r²SCAN", "program": "dft", "energy_above_hull_meV_per_atom": 22, "magnetic_order": "ferrimagnetic"}, "notes_on_the_results": {"notes": ["At Ru1 the calculation gives a contact hyperfine field of +27.8 T, counted as positive along the crystal's net spin moment.", "At Ru2 the calculation gives a contact hyperfine field of +29.6 T, counted as positive along the crystal's net spin moment.", "At Ru3 the calculation gives a contact hyperfine field of −27.5 T, counted as positive along the crystal's net spin moment.", "At Ru4 the calculation gives a contact hyperfine field of −29.7 T, counted as positive along the crystal's net spin moment.", "By Löwdin's projections, Ru1's d orbitals hold 6.26 electrons, and dxy + dx²−y² − (dxz + dyz)/2 − dz² is +0.48, with z along the axis of Vzz; Ru2's d orbitals hold 6.24 electrons, and dxy + dx²−y² − (dxz + dyz)/2 − dz² is +0.45, with z along the axis of Vzz; Ru4's d orbitals hold 6.23 electrons, and dxy + dx²−y² − (dxz + dyz)/2 − dz² is +0.45, with z along the axis of Vzz. These counts move charge from anions to cations, so they compare only between sites with like neighbours, and to about 0.03 electron. A positive imbalance makes Vzz more positive, but uneven p orbitals, which aren't counted, often outweigh it.", "The remaining notes are on the crystal's structure and ground state.", "The ground state leaves out spin–orbit coupling, which is strong on Ru, and can change or remove the moments, and with them the order and any gap."]}, "run_times": {"this_property": ["r²SCAN single point with electric field gradients, 2 runs (24 atoms, spin-polarised): 52 s (360 k-points) and 95 s (720 k-points) on 16 vCPUs (AMD EPYC).", "r²SCAN single point (24 atoms, 360 k-points, spin-polarised): 61 s on 16 vCPUs (AMD EPYC).", "Together these used 55 vCPU-minutes."]}}